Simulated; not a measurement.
{"formula": "Na3In2(PO4)3", "space_group": "C2/c", "property": "surface energy and band edges", "of": {"face": "(1 1 0)", "termination": "O, with Na at 0.08 Å beneath it as cut"}, "method": {"name": "r²SCAN on a slab", "program": "dft"}, "notes": ["The cut parts a slightly buckled plane of atoms, and a face that ends in the whole plane can have very different values.", "The cut breaks 14.2 Na–O (2.43 to 3.02 Å) and 7.1 In–O (2.14 to 2.25 Å) bonds per nm², for the two new faces together.", "The slab is bare and stoichiometric. A learned potential (PET-OMat) chose its cut and starting positions, from which r²SCAN relaxed it.", "The remaining notes are on the crystal's structure and ground state.", "The gap in r²SCAN is typically 20 to 30% too narrow, by our tests."], "caution": "Some of these results are doubtful; see the notes after them.", "values": {"surface_energy_J_per_m2": null, "ionisation_energy_eV": null, "electron_affinity_eV": null}, "structure": {"cell": {"a": 12.454, "b": 12.787, "c": 6.605, "beta": 114.15}, "sites": [["Na", "4a", 0, 0, 0], ["Na", "4e", 0, 0.2241, 0.25], ["Na", "4e", 0, 0.5171, 0.25], ["In", "8f", 0.2276, 0.3439, 0.1561], ["P", "4e", 0, 0.7738, 0.25], ["P", "8f", 0.2388, 0.3982, 0.634], ["O", "8f", 0.051, 0.2971, 0.9561], ["O", "8f", 0.0889, 0.1518, 0.7162], ["O", "8f", 0.1365, 0.0764, 0.3316], ["O", "8f", 0.1648, 0.4983, 0.6224], ["O", "8f", 0.1708, 0.3368, 0.4171], ["O", "8f", 0.2377, 0.3291, 0.8288]], "relaxed_in": "r²SCAN", "starting_structure": "a calculated one from the Materials Project", "slab": {"atoms": 80, "thickness_A": 17.0, "surface_cell": {"a": 6.61, "b": 8.92, "gamma": 73.4}}}, "ground_state": {"method": "r²SCAN", "program": "dft", "energy_above_hull_meV_per_atom": 0, "magnetic_order": "none"}, "notes_on_the_results": {"notes": ["More than 3.5 Å below the face, neighbouring atoms move 0.6 Å against each other as the slab relaxes, so it may no longer be a piece of this crystal. So its figures are unreliable, and none is given as a value.", "The remaining notes are on the crystal's structure and ground state.", "Learned potentials relaxed some other structures of this formula and put them higher, and DFT didn't calculate them, so one may still be lower."], "on_the_method": {"known_error": "None applies, since it gives no value."}}, "run_times": {"this_property": ["The learned potential PET-OMat, first guess at the structure, which DFT may not use (40 atoms): 13 s on 4 vCPUs (AMD EPYC).", "The learned potential PET-OMat, screening and relaxations of candidate slabs, 4 runs: from 3.4 min (at most 128 atoms, 1 face) to 16 min (at most 128 atoms, 12 faces) on 16 vCPUs (AMD EPYC), summing to 37 min.", "r²SCAN relaxation in a fixed cell, 5 runs (6 k-points, cell with vacuum): from 32 s (80 atoms, 6 steps) to 54 s (120 atoms, 6 steps) on 16 vCPUs, summing to 3.4 min.", "r²SCAN single point, 10 runs: from 6 s (40 atoms, 36 k-points) to 70 s (120 atoms, 8 k-points, cell with vacuum) on 16 vCPUs, summing to 6.3 min.", "r²SCAN single point (80 atoms, 2 k-points, cell with vacuum): 36 s on 4 vCPUs (Intel Xeon).", "r²SCAN single point with band energies, 2 runs (120 atoms, 8 k-points, cell with vacuum): 1.9 min (bands at 14 k-points) and 2.1 min (bands at 17 k-points) on 16 vCPUs (AMD EPYC).", "r²SCAN single point with band energies, 2 runs (40 atoms, bands at 1 k-point): 8 s (18 k-points) and 17 s (12 k-points) on 4 vCPUs.", "HSE06 single point with band energies (40 atoms, 12 k-points, bands at 1 k-point): 27 s on 16 vCPUs (Intel Xeon).", "HSE06 single point, 2 runs (80 atoms, cell with vacuum): 39 s (2 k-points) and 2.0 min (4 k-points) on 16 vCPUs.", "Together these used 14 vCPU-hours.", "These runs were for 3 cuts of its faces together."]}}